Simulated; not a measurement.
{"formula": "Bi3Te2S", "space_group": "P-3m1", "property": "shifts of the vibrations at Γ with pressure", "method": {"name": "harmonic modes at Γ, from force constants by displacements in r²SCAN+rVV10, in cells with 2% less and more volume, with the shape and atoms relaxed", "program": "The DFT code, with our own scripts for the modes and their slopes", "known_error": "In our only test on a metal, Sb, the slope was nearly twice the measured one, while in 14 insulators without moments, half of 62 measured slopes, all under 10 cm⁻¹ per GPa, were met within 0.4."}, "notes": ["A Grüneisen parameter is −d ln ν/d ln V, and a slope is that times the frequency over the bulk modulus, both at zero pressure and 0 K.", "Under 50 cm⁻¹ neither a Grüneisen parameter nor a slope counts as a value, since a small error in the forces can change them much.", "In our tests, two codes' Grüneisen parameters differed by up to 0.15 for lines above 170 cm⁻¹, and mostly by up to 0.4 for those from 90 to 150, and none under 90 was compared. For a line near 90 cm⁻¹ that pressure softens fast, they were −5.9 and −4.4.", "The k-points can move a metal's low modes far: in our tests a denser mesh raised one by half in one metal, and made a large imaginary one real in another.", "The vibrations are calculated without spin–orbit coupling, which can shift them with such heavy atoms.", "The remaining notes are on the crystal's structure and ground state.", "The ground state's two gaps alone don't show whether spin–orbit coupling has inverted the bands."], "caution": "Some of these results are doubtful; see the notes after them.", "structure": {"cell": {"a": 4.317, "c": 24.045}, "sites": [["Bi", "2c", 0, 0, 0.1038], ["Bi", "2d", "1/3", "2/3", 0.2764], ["Bi", "2d", "1/3", "2/3", 0.5354], ["Te", "2c", 0, 0, 0.3502], ["Te", "2d", "1/3", "2/3", 0.8092], ["S", "2d", "1/3", "2/3", 0.0529]], "relaxed_in": "r²SCAN+rVV10", "starting_structure": "a calculated one from the Materials Project"}, "values": {"highest_mode_slope_cm-1_per_GPa": 4.9, "highest_mode_gruneisen_parameter": 0.69, "least_gruneisen_parameter_of_modes_from_50_cm-1": -0.2, "modes": [{"frequency_cm-1": 15, "symmetry": "Eg", "allowed_in": "Raman", "gruneisen_parameter": null, "slope_cm-1_per_GPa": null, "kinetic_energy_and_motion": "Bi 71%, Te 26%"}, {"frequency_cm-1": 20, "symmetry": "Eu", "allowed_in": "infrared", "gruneisen_parameter": null, "slope_cm-1_per_GPa": null, "kinetic_energy_and_motion": "Bi 96%"}, {"frequency_cm-1": 22, "symmetry": "A1g", "allowed_in": "Raman", "gruneisen_parameter": null, "slope_cm-1_per_GPa": null, "kinetic_energy_and_motion": "Bi 58%, Te 38%"}, {"frequency_cm-1": 29, "symmetry": "A2u", "allowed_in": "infrared", "gruneisen_parameter": null, "slope_cm-1_per_GPa": null, "kinetic_energy_and_motion": "Bi 91%"}, {"frequency_cm-1": 39, "symmetry": "Eg", "allowed_in": "Raman", "gruneisen_parameter": null, "slope_cm-1_per_GPa": null, "kinetic_energy_and_motion": "Bi 81%, Te 17%"}, {"frequency_cm-1": 39, "symmetry": "Eu", "allowed_in": "infrared", "gruneisen_parameter": null, "slope_cm-1_per_GPa": null, "kinetic_energy_and_motion": "Bi 81%, Te 17%"}, {"frequency_cm-1": 64, "symmetry": "A2u", "allowed_in": "infrared", "gruneisen_parameter": 1.1, "slope_cm-1_per_GPa": 2.5, "kinetic_energy_and_motion": "Bi 69%, Te 25%"}, {"frequency_cm-1": 68, "symmetry": "Eu", "allowed_in": "infrared", "gruneisen_parameter": 2.4, "slope_cm-1_per_GPa": 5.3, "kinetic_energy_and_motion": "Te 66%, Bi 29%"}, {"frequency_cm-1": 68, "symmetry": "A1g", "allowed_in": "Raman", "gruneisen_parameter": 1.6, "slope_cm-1_per_GPa": 3.6, "kinetic_energy_and_motion": "Bi 70%, Te 23%"}, {"frequency_cm-1": 75, "symmetry": "Eg", "allowed_in": "Raman", "gruneisen_parameter": 2.8, "slope_cm-1_per_GPa": 6.8, "kinetic_energy_and_motion": "Te 74%, Bi 23%"}, {"frequency_cm-1": 104, "symmetry": "Eg", "allowed_in": "Raman", "gruneisen_parameter": 0.5, "slope_cm-1_per_GPa": 1.6, "kinetic_energy_and_motion": "Te 78%, Bi 22%"}, {"frequency_cm-1": 104, "symmetry": "Eu", "allowed_in": "infrared", "gruneisen_parameter": 0.5, "slope_cm-1_per_GPa": 1.9, "kinetic_energy_and_motion": "Te 80%, Bi 20%"}, {"frequency_cm-1": 115, "symmetry": "Eg", "allowed_in": "Raman", "gruneisen_parameter": 0.1, "slope_cm-1_per_GPa": 0.5, "kinetic_energy_and_motion": "Bi 99%"}, {"frequency_cm-1": 117, "symmetry": "A2u", "allowed_in": "infrared", "gruneisen_parameter": 0.5, "slope_cm-1_per_GPa": 1.7, "kinetic_energy_and_motion": "Te 85%, Bi 15%"}, {"frequency_cm-1": 125, "symmetry": "A1g", "allowed_in": "Raman", "gruneisen_parameter": 0.7, "slope_cm-1_per_GPa": 2.9, "kinetic_energy_and_motion": "Te 85%"}, {"frequency_cm-1": 136, "symmetry": "A1g", "allowed_in": "Raman", "gruneisen_parameter": -0.2, "slope_cm-1_per_GPa": -0.8, "kinetic_energy_and_motion": "Bi 97%"}, {"frequency_cm-1": 143, "symmetry": "A2u", "allowed_in": "infrared", "gruneisen_parameter": 0.2, "slope_cm-1_per_GPa": 0.9, "kinetic_energy_and_motion": "Te 55%, Bi 43%"}, {"frequency_cm-1": 147, "symmetry": "A1g", "allowed_in": "Raman", "gruneisen_parameter": 0.3, "slope_cm-1_per_GPa": 1.6, "kinetic_energy_and_motion": "Te 50%, Bi 50%"}, {"frequency_cm-1": 170, "symmetry": "Eu", "allowed_in": "infrared", "gruneisen_parameter": 0.81, "slope_cm-1_per_GPa": 4.6, "kinetic_energy_and_motion": "S 88%; stretches Bi–S"}, {"frequency_cm-1": 192, "symmetry": "Eg", "allowed_in": "Raman", "gruneisen_parameter": 2.11, "slope_cm-1_per_GPa": 13.4, "kinetic_energy_and_motion": "S 93%; stretches Bi–S"}, {"frequency_cm-1": 202, "symmetry": "A2u", "allowed_in": "infrared", "gruneisen_parameter": 0.24, "slope_cm-1_per_GPa": 1.6, "kinetic_energy_and_motion": "S 87%; stretches Bi–S"}, {"frequency_cm-1": 213, "symmetry": "A1g", "allowed_in": "Raman", "gruneisen_parameter": 0.69, "slope_cm-1_per_GPa": 4.9, "kinetic_energy_and_motion": "S 88%; stretches Bi–S"}], "bulk_modulus_GPa": 30, "percent_change_of_axes_for_1_percent_of_volume": {"a": 0.13, "c": 0.74}}, "ground_state": {"method": "r²SCAN+rVV10", "program": "dft", "energy_above_hull_meV_per_atom": 53, "magnetic_order": "none"}, "notes_on_the_results": {"notes": ["If it's really a metal, free electrons largely hide the infrared lines.", "The lowest frequency is too near zero to tell whether the crystal would distort, since for such a vibration a real one under 20 cm⁻¹ can't be told from an imaginary one.", "A separate calculation of its harmonic spectrum, by frozen waves, found no imaginary mode at its own wavevectors.", "The remaining notes are on the crystal's structure and ground state.", "Another structure of this formula, one built by analogy with a form of Bi₃Te₂Se, in space group P-3m1 too but with its atoms arranged differently, lies 48 meV per atom below the crystal.", "The ground state's bands, in r²SCAN+rVV10, touch or overlap only slightly, and that functional can close a real gap."]}, "run_times": {"this_property": ["r²SCAN+rVV10 relaxation in a fixed cell, 7 runs (12 atoms, 144 k-points): from 6 s (1 step) to 21 s (6 steps) on 16 vCPUs (AMD EPYC), summing to 94 s.", "r²SCAN+rVV10 finite-difference Γ-point phonons with their ground state, 3 runs (12 atoms, 288 k-points): 10 to 12 min each on 16 vCPUs (AMD EPYC), summing to 32 min.", "Together these used 9.0 vCPU-hours."]}}